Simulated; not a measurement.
{"material": "amorphous Ta₀.₉Al₀.₁O₂.₄ on 4H-SiC", "family": "amorphous insulators on GaN and silicon carbide", "design": {"channel": "4H-SiC", "host": "Ta", "guest": "Al", "share": 0.1, "nitrogen": 0}, "what": "one periodic stack of amorphous Ta₀.₉Al₀.₁O₂.₄ and 4H-SiC(0001), with two interfaces", "formula": "Al3Ta25C120H24O79Si120", "method": "Quenched from the melt with the learned potential PET-MAD, and partly relaxed in r²SCAN with the channel's inner planes held. The barriers use this stack's line-up, HSE06 edges for the channel, and dielectric-dependent PBE0 edges for the vibrating glass. The channel is two mirrored halves, whose backs are capped with hydrogen and face each other across a gap.", "check_against_measurements": {"summary": "Barriers for holes were compared with 18 photoemission values from three groups, mostly of simple oxides on GaN. A change of insulator within one group's values was 0.63 eV off, against 1.03 eV for predicting no change, but among the metal oxides alone it was hardly better than predicting no change. Barriers for electrons failed the same check (1.6 eV off, no better than no change), and oxynitrides, the interface's own dipole and the other properties are unchecked.", "properties": {"barrier for holes": {"bar": "missed, with an error in a change of 0.63 eV, where 0.5 was allowed and predicting no change gives 1.03", "least_change_taken_as_resolved": "0.65 eV"}}, "failed": {"barrier for electrons": "an error in a change of 1.63 eV, against a bar of 0.50 and 1.60 for predicting no change"}}, "caveats": ["The hybrid's gaps of these glasses can miss those of real films by about 2 eV either way. Silica's is 9.9 eV against a measured 8.9 (Afanas'ev and Stesmans, 2000), and MgO's barriers on GaN are 2.3 eV for holes and 0.1 for electrons, against a measured 1.2 and 2.8 (Supardan and colleagues, 2019)."], "caution": "Some of these results are doubtful; see the notes after them.", "quench_ps": 13.8, "barriers_ev": {"electrons": 0.019, "holes": 2.591}, "r2scan_gap_at_one_k_point_ev": 2.226, "largest_force_left_ev_angstrom": 0.125, "structure_from_learned_potential": {"lattice_angstrom": [[9.228, 5.328, 0.0], [-9.228, 5.328, 0.0], [0.0, 0.0, 45.663]], "sites_fractional": [["Si", 0.9952, 0.4955, 0.6011], ["Si", 0.1664, 0.8348, 0.6011], ["Si", 0.0047, 0.0095, 0.6033], ["Si", 0.1679, 0.3346, 0.5997], ["Si", 0.3319, 0.6685, 0.6012], ["Si", 0.3358, 0.1687, 0.6005], ["Si", 0.5015, 0.5016, 0.5992], ["Si", 0.6667, 0.8352, 0.5992], ["Si", 0.4963, 0.9999, 0.6012], ["Si", 0.6662, 0.3322, 0.6003], ["Si", 0.8307, 0.6654, 0.5997], ["Si", 0.8316, 0.167, 0.5992], ["C", 0.1635, 0.6652, 0.5875], ["C", 0.332, 0.0005, 0.5864], ["C", 0.1696, 0.1688, 0.5866], ["C", 0.334, 0.5031, 0.587], ["C", 0.4989, 0.8348, 0.5871], ["C", 0.5014, 0.3345, 0.5864], ["C", 0.6666, 0.6688, 0.5853], ["C", 0.8352, 0.0013, 0.5872], ["C", 0.6633, 0.1649, 0.5863], ["C", 0.8319, 0.4991, 0.5865], ["C", 0.9996, 0.837, 0.5886], ["C", 0.0001, 0.3332, 0.5861], ["Si", 0.1658, 0.6661, 0.5456], ["Si", 0.333, 0.0001, 0.5453], ["Si", 0.167, 0.1665, 0.5453], ["Si", 0.3333, 0.5008, 0.5453], ["Si", 0.4996, 0.8337, 0.5453], ["Si", 0.5003, 0.3333, 0.5451], ["Si", 0.6667, 0.6671, 0.5446], ["Si", 0.8342, 0.0001, 0.5454], ["Si", 0.6656, 0.1661, 0.5451], ["Si", 0.833, 0.4996, 0.5452], ["Si", 0.0002, 0.8347, 0.546], ["Si", 0.0001, 0.3335, 0.545], ["C", 0.1667, 0.5, 0.5313], ["C", 0.3333, 0.8333, 0.5313], ["C", 0.1667, 1.0, 0.5313], ["C", 0.3333, 0.3333, 0.5313], ["C", 0.5, 0.6667, 0.5313], ["C", 0.5, 0.1667, 0.5313], ["C", 0.6667, 0.5, 0.5313], ["C", 0.8333, 0.8333, 0.5313], ["C", 0.6667, 1.0, 0.5313], ["C", 0.8333, 0.3333, 0.5313], ["C", 0.0, 0.6667, 0.5313], ["C", 0.0, 0.1667, 0.5313], ["Si", 0.1667, 0.5, 0.4899], ["Si", 0.3333, 0.8333, 0.4899], ["Si", 0.1667, 1.0, 0.4899], ["Si", 0.3333, 0.3333, 0.4899], ["Si", 0.5, 0.6667, 0.4899], ["Si", 0.5, 0.1667, 0.4899], ["Si", 0.6667, 0.5, 0.4899], ["Si", 0.8333, 0.8333, 0.4899], ["Si", 0.6667, 1.0, 0.4899], ["Si", 0.8333, 0.3333, 0.4899], ["Si", 0.0, 0.6667, 0.4899], ["Si", 0.0, 0.1667, 0.4899], ["C", 0.1667, 0.6667, 0.476], ["C", 0.3333, 0.0, 0.476], ["C", 0.1667, 0.1667, 0.476], ["C", 0.3333, 0.5, 0.476], ["C", 0.5, 0.8333, 0.476], ["C", 0.5, 0.3333, 0.476], ["C", 0.6667, 0.6667, 0.476], ["C", 0.8333, 0.0, 0.476], ["C", 0.6667, 0.1667, 0.476], ["C", 0.8333, 0.5, 0.476], ["C", 0.0, 0.8333, 0.476], ["C", 0.0, 0.3333, 0.476], ["Si", 0.1667, 0.6667, 0.4347], ["Si", 0.3333, 0.0, 0.4347], ["Si", 0.1667, 0.1667, 0.4347], ["Si", 0.3333, 0.5, 0.4347], ["Si", 0.5, 0.8333, 0.4347], ["Si", 0.5, 0.3333, 0.4347], ["Si", 0.6667, 0.6667, 0.4347], ["Si", 0.8333, 0.0, 0.4347], ["Si", 0.6667, 0.1667, 0.4347], ["Si", 0.8333, 0.5, 0.4347], ["Si", 0.0, 0.8333, 0.4347], ["Si", 0.0, 0.3333, 0.4347], ["C", 1.0, 0.5, 0.4211], ["C", 0.1667, 0.8333, 0.4211], ["C", 0.0, 0.0, 0.4211], ["C", 0.1667, 0.3333, 0.4211], ["C", 0.3333, 0.6667, 0.4211], ["C", 0.3333, 0.1667, 0.4211], ["C", 0.5, 0.5, 0.4211], ["C", 0.6667, 0.8333, 0.4211], ["C", 0.5, 1.0, 0.4211], ["C", 0.6667, 0.3333, 0.4211], ["C", 0.8333, 0.6667, 0.4211], ["C", 0.8333, 0.1667, 0.4211], ["Si", 1.0, 0.5, 0.3796], ["Si", 0.1667, 0.8333, 0.3796], ["Si", 0.0, 0.0, 0.3796], ["Si", 0.1667, 0.3333, 0.3796], ["Si", 0.3333, 0.6667, 0.3796], ["Si", 0.3333, 0.1667, 0.3796], ["Si", 0.5, 0.5, 0.3796], ["Si", 0.6667, 0.8333, 0.3796], ["Si", 0.5, 1.0, 0.3796], ["Si", 0.6667, 0.3333, 0.3796], ["Si", 0.8333, 0.6667, 0.3796], ["Si", 0.8333, 0.1667, 0.3796], ["C", 0.1667, 0.6667, 0.3658], ["C", 0.3333, 0.0, 0.3658], ["C", 0.1667, 0.1667, 0.3658], ["C", 0.3333, 0.5, 0.3658], ["C", 0.5, 0.8333, 0.3658], ["C", 0.5, 0.3333, 0.3658], ["C", 0.6667, 0.6667, 0.3658], ["C", 0.8333, 0.0, 0.3658], ["C", 0.6667, 0.1667, 0.3658], ["C", 0.8333, 0.5, 0.3658], ["C", 0.0, 0.8333, 0.3658], ["C", 0.0, 0.3333, 0.3658], ["H", 0.1667, 0.6667, 0.3423], ["H", 0.3333, 0.0, 0.3423], ["H", 0.1667, 0.1667, 0.3423], ["H", 0.3333, 0.5, 0.3423], ["H", 0.5, 0.8333, 0.3423], ["H", 0.5, 0.3333, 0.3423], ["H", 0.6667, 0.6667, 0.3423], ["H", 0.8333, 0.0, 0.3423], ["H", 0.6667, 0.1667, 0.3423], ["H", 0.8333, 0.5, 0.3423], ["H", 0.0, 0.8333, 0.3423], ["H", 0.0, 0.3333, 0.3423], ["Si", 0.9933, 0.4965, 0.0013], ["Si", 0.1706, 0.8404, 0.0026], ["Si", 0.9982, 0.9936, 0.9974], ["Si", 0.1647, 0.3435, 0.9979], ["Si", 0.3339, 0.6717, 0.0017], ["Si", 0.333, 0.1704, 0.9987], ["Si", 0.5002, 0.5039, 0.9996], ["Si", 0.6633, 0.8358, 0.9999], ["Si", 0.4956, 0.0034, 0.9985], ["Si", 0.6674, 0.3335, 0.9987], ["Si", 0.837, 0.6674, 0.0008], ["Si", 0.8325, 0.1696, 0.9992], ["C", 0.164, 0.6664, 0.0136], ["C", 0.3348, 0.0062, 0.0151], ["C", 0.1634, 0.1703, 0.0108], ["C", 0.3345, 0.5035, 0.0138], ["C", 0.4992, 0.8381, 0.0141], ["C", 0.5014, 0.3375, 0.0122], ["C", 0.668, 0.6694, 0.0129], ["C", 0.8335, 0.0009, 0.0118], ["C", 0.6646, 0.1669, 0.0132], ["C", 0.8298, 0.4989, 0.0145], ["C", 0.0005, 0.8339, 0.015], ["C", 0.9982, 0.3337, 0.0145], ["Si", 0.1661, 0.6664, 0.0553], ["Si", 0.3341, 0.0016, 0.0555], ["Si", 0.1656, 0.1671, 0.0536], ["Si", 0.3335, 0.5, 0.0551], ["Si", 0.5001, 0.8348, 0.0552], ["Si", 0.5004, 0.334, 0.0544], ["Si", 0.6668, 0.667, 0.0548], ["Si", 0.8338, 0.0003, 0.0542], ["Si", 0.666, 0.1666, 0.0546], ["Si", 0.8324, 0.4993, 0.0554], ["Si", 0.0001, 0.8339, 0.0555], ["Si", 0.9997, 0.3329, 0.0552], ["C", 0.1667, 0.5, 0.0688], ["C", 0.3333, 0.8333, 0.0688], ["C", 0.1667, 1.0, 0.0688], ["C", 0.3333, 0.3333, 0.0688], ["C", 0.5, 0.6667, 0.0688], ["C", 0.5, 0.1667, 0.0688], ["C", 0.6667, 0.5, 0.0688], ["C", 0.8333, 0.8333, 0.0688], ["C", 0.6667, 1.0, 0.0688], ["C", 0.8333, 0.3333, 0.0688], ["C", 0.0, 0.6667, 0.0688], ["C", 0.0, 0.1667, 0.0688], ["Si", 0.1667, 0.5, 0.1103], ["Si", 0.3333, 0.8333, 0.1103], ["Si", 0.1667, 1.0, 0.1103], ["Si", 0.3333, 0.3333, 0.1103], ["Si", 0.5, 0.6667, 0.1103], ["Si", 0.5, 0.1667, 0.1103], ["Si", 0.6667, 0.5, 0.1103], ["Si", 0.8333, 0.8333, 0.1103], ["Si", 0.6667, 1.0, 0.1103], ["Si", 0.8333, 0.3333, 0.1103], ["Si", 0.0, 0.6667, 0.1103], ["Si", 0.0, 0.1667, 0.1103], ["C", 0.1667, 0.6667, 0.1241], ["C", 0.3333, 0.0, 0.1241], ["C", 0.1667, 0.1667, 0.1241], ["C", 0.3333, 0.5, 0.1241], ["C", 0.5, 0.8333, 0.1241], ["C", 0.5, 0.3333, 0.1241], ["C", 0.6667, 0.6667, 0.1241], ["C", 0.8333, 0.0, 0.1241], ["C", 0.6667, 0.1667, 0.1241], ["C", 0.8333, 0.5, 0.1241], ["C", 0.0, 0.8333, 0.1241], ["C", 0.0, 0.3333, 0.1241], ["Si", 0.1667, 0.6667, 0.1654], ["Si", 0.3333, 0.0, 0.1654], ["Si", 0.1667, 0.1667, 0.1654], ["Si", 0.3333, 0.5, 0.1654], ["Si", 0.5, 0.8333, 0.1654], ["Si", 0.5, 0.3333, 0.1654], ["Si", 0.6667, 0.6667, 0.1654], ["Si", 0.8333, 0.0, 0.1654], ["Si", 0.6667, 0.1667, 0.1654], ["Si", 0.8333, 0.5, 0.1654], ["Si", 0.0, 0.8333, 0.1654], ["Si", 0.0, 0.3333, 0.1654], ["C", 1.0, 0.5, 0.1791], ["C", 0.1667, 0.8333, 0.1791], ["C", 0.0, 0.0, 0.1791], ["C", 0.1667, 0.3333, 0.1791], ["C", 0.3333, 0.6667, 0.1791], ["C", 0.3333, 0.1667, 0.1791], ["C", 0.5, 0.5, 0.1791], ["C", 0.6667, 0.8333, 0.1791], ["C", 0.5, 1.0, 0.1791], ["C", 0.6667, 0.3333, 0.1791], ["C", 0.8333, 0.6667, 0.1791], ["C", 0.8333, 0.1667, 0.1791], ["Si", 1.0, 0.5, 0.2206], ["Si", 0.1667, 0.8333, 0.2206], ["Si", 0.0, 0.0, 0.2206], ["Si", 0.1667, 0.3333, 0.2206], ["Si", 0.3333, 0.6667, 0.2206], ["Si", 0.3333, 0.1667, 0.2206], ["Si", 0.5, 0.5, 0.2206], ["Si", 0.6667, 0.8333, 0.2206], ["Si", 0.5, 1.0, 0.2206], ["Si", 0.6667, 0.3333, 0.2206], ["Si", 0.8333, 0.6667, 0.2206], ["Si", 0.8333, 0.1667, 0.2206], ["C", 0.1667, 0.6667, 0.2344], ["C", 0.3333, 0.0, 0.2344], ["C", 0.1667, 0.1667, 0.2344], ["C", 0.3333, 0.5, 0.2344], ["C", 0.5, 0.8333, 0.2344], ["C", 0.5, 0.3333, 0.2344], ["C", 0.6667, 0.6667, 0.2344], ["C", 0.8333, 0.0, 0.2344], ["C", 0.6667, 0.1667, 0.2344], ["C", 0.8333, 0.5, 0.2344], ["C", 0.0, 0.8333, 0.2344], ["C", 0.0, 0.3333, 0.2344], ["H", 0.1667, 0.6667, 0.2578], ["H", 0.3333, 0.0, 0.2578], ["H", 0.1667, 0.1667, 0.2578], ["H", 0.3333, 0.5, 0.2578], ["H", 0.5, 0.8333, 0.2578], ["H", 0.5, 0.3333, 0.2578], ["H", 0.6667, 0.6667, 0.2578], ["H", 0.8333, 0.0, 0.2578], ["H", 0.6667, 0.1667, 0.2578], ["H", 0.8333, 0.5, 0.2578], ["H", 0.0, 0.8333, 0.2578], ["H", 0.0, 0.3333, 0.2578], ["O", 0.891, 0.7682, 0.9059], ["Ta", 0.4897, 0.6668, 0.9406], ["O", 0.6141, 0.7487, 0.9068], ["Al", 0.2526, 0.0456, 0.8876], ["O", 0.3967, 0.5691, 0.7387], ["O", 0.4975, 0.5234, 0.9626], ["O", 0.5086, 0.3193, 0.69], ["Ta", 0.0195, 0.2216, 0.7872], ["O", 0.5312, 0.9373, 0.8663], ["O", 0.0596, 0.1653, 0.8283], ["Ta", 0.7755, 0.0063, 0.7491], ["O", 0.2681, 0.2072, 0.8745], ["O", 0.9795, 0.2669, 0.6822], ["O", 0.6327, 0.819, 0.9643], ["O", 0.1853, 0.8607, 0.967], ["O", 0.4414, 0.8309, 0.6952], ["O", 0.1664, 0.4313, 0.8514], ["Ta", 0.1428, 0.5274, 0.9365], ["O", 0.3302, 0.6848, 0.6373], ["Ta", 0.1348, 0.8529, 0.8218], ["Ta", 0.8455, 0.3125, 0.6638], ["Ta", 0.9999, 0.5901, 0.7208], ["O", 0.6633, 0.8252, 0.6359], ["O", 0.9658, 0.8588, 0.8202], ["O", 0.6641, 0.3149, 0.6366], ["O", 0.7455, 0.3849, 0.9012], ["O", 0.4301, 0.505, 0.8434], ["O", 0.8335, 0.1875, 0.9639], ["Ta", 0.334, 0.1754, 0.7725], ["O", 0.4176, 0.077, 0.9059], ["Ta", 0.4953, 0.1756, 0.6647], ["Ta", 0.7502, 0.4423, 0.8586], ["O", 0.1088, 0.5147, 0.7385], ["O", 0.8381, 0.0315, 0.7956], ["O", 0.2058, 0.9221, 0.8588], ["Ta", 0.0543, 0.4799, 0.8288], ["Al", 0.8911, 0.974, 0.8288], ["O", 0.9698, 0.4691, 0.6365], ["O", 0.6643, 0.1816, 0.6822], ["O", 0.0775, 0.0518, 0.6973], ["O", 0.9891, 0.9497, 0.9628], ["O", 0.8258, 0.1738, 0.6345], ["O", 0.6265, 0.5944, 0.7911], ["O", 0.6244, 0.4996, 0.7383], ["O", 0.0136, 0.7748, 0.7271], ["O", 0.171, 0.3318, 0.6352], ["Ta", 0.3033, 0.8075, 0.6641], ["O", 0.8081, 0.6514, 0.6352], ["O", 0.6853, 0.3339, 0.9628], ["O", 0.3499, 0.3124, 0.7458], ["O", 0.3504, 0.0574, 0.7426], ["O", 0.3606, 0.0049, 0.6871], ["Ta", 0.4556, 0.4382, 0.7134], ["O", 0.4747, 0.0018, 0.9632], ["O", 0.2592, 0.9884, 0.7968], ["O", 0.1725, 0.4348, 0.7909], ["O", 0.979, 0.4813, 0.9656], ["O", 0.8054, 0.9885, 0.7104], ["O", 0.4198, 0.6957, 0.7957], ["O", 0.1525, 0.6929, 0.6901], ["Ta", 0.807, 0.3072, 0.9347], ["O", 0.3567, 0.1763, 0.6364], ["Ta", 0.664, 0.6742, 0.6567], ["O", 0.6947, 0.8084, 0.8371], ["O", 0.7168, 0.1287, 0.9127], ["O", 0.8212, 0.7589, 0.6851], ["O", 0.1675, 0.3897, 0.9635], ["Ta", 0.54, 0.653, 0.8177], ["O", 0.022, 0.0445, 0.6385], ["O", 0.1257, 0.6723, 0.8117], ["O", 0.8601, 0.6667, 0.9652], ["O", 0.8718, 0.5158, 0.7565], ["O", 0.1801, 0.8359, 0.6368], ["Ta", 0.2803, 0.5972, 0.7621], ["O", 0.591, 0.9943, 0.7473], ["O", 0.1278, 0.142, 0.7734], ["O", 0.3375, 0.678, 0.9651], ["O", 0.7595, 0.4718, 0.8168], ["O", 0.9163, 0.2047, 0.7518], ["O", 0.918, 0.3131, 0.8117], ["O", 0.5161, 0.5127, 0.6349], ["Ta", 0.7612, 0.7815, 0.8805], ["O", 0.8903, 0.9691, 0.8685], ["O", 0.4785, 0.9965, 0.6374], ["O", 0.3, 0.7816, 0.7508], ["Ta", 0.2541, 0.3062, 0.8431], ["O", 0.872, 0.462, 0.6938], ["O", 0.5397, 0.6085, 0.6893], ["Ta", 0.1086, 0.2077, 0.669], ["Ta", 0.9272, 0.8852, 0.7141], ["O", 0.1708, 0.9715, 0.9207], ["O", 0.7069, 0.5916, 0.8651], ["Ta", 0.4175, 0.9367, 0.7265], ["O", 0.8395, 0.8677, 0.7529], ["O", 0.3414, 0.1676, 0.9637], ["O", 0.5481, 0.2757, 0.7771], ["O", 0.9528, 0.5104, 0.8591], ["O", 0.2721, 0.3372, 0.69], ["O", 0.9951, 0.3805, 0.9152], ["O", 0.0935, 0.6751, 0.9265], ["Al", 0.3364, 0.0223, 0.9453], ["Ta", 0.6956, 0.4678, 0.7749], ["O", 0.6142, 0.2404, 0.8534], ["Ta", 0.0119, 0.799, 0.9393], ["Ta", 0.5806, 0.1009, 0.8836], ["O", 0.3396, 0.2672, 0.8119], ["O", 0.3206, 0.58, 0.9157]]}, "structure_after_r2scan": {"lattice_angstrom": [[9.228, 5.328, 0.0], [-9.228, 5.328, 0.0], [0.0, 0.0, 45.663]], "sites_fractional": [["Si", 0.9945, 0.4928, 0.6008], ["Si", 0.1661, 0.832, 0.6009], ["Si", 0.0039, 0.0069, 0.6026], ["Si", 0.1672, 0.3321, 0.5996], ["Si", 0.3319, 0.6658, 0.6003], ["Si", 0.3351, 0.1662, 0.6001], ["Si", 0.501, 0.4994, 0.599], ["Si", 0.6666, 0.8328, 0.5991], ["Si", 0.4963, 0.9975, 0.6005], ["Si", 0.6657, 0.3298, 0.6], ["Si", 0.8303, 0.6633, 0.5995], ["Si", 0.8309, 0.164, 0.5988], ["C", 0.163, 0.6628, 0.5874], ["C", 0.3314, 0.9981, 0.5863], ["C", 0.1692, 0.1668, 0.5865], ["C", 0.3334, 0.5004, 0.5868], ["C", 0.4991, 0.8326, 0.5869], ["C", 0.5009, 0.3325, 0.5864], ["C", 0.6663, 0.6668, 0.5852], ["C", 0.8343, 0.9988, 0.5869], ["C", 0.6633, 0.1633, 0.5861], ["C", 0.8316, 0.4973, 0.5865], ["C", 0.9995, 0.8346, 0.5886], ["C", 0.9997, 0.3309, 0.586], ["Si", 0.1656, 0.6656, 0.5455], ["Si", 0.3328, 0.9997, 0.5452], ["Si", 0.167, 0.1662, 0.5452], ["Si", 0.3332, 0.5003, 0.5451], ["Si", 0.4998, 0.8334, 0.5451], ["Si", 0.5003, 0.3331, 0.545], ["Si", 0.6666, 0.6668, 0.5445], ["Si", 0.8339, 0.9996, 0.5452], ["Si", 0.6655, 0.1658, 0.5449], ["Si", 0.8329, 0.4992, 0.5451], ["Si", 0.0001, 0.8342, 0.5459], ["Si", 0.0001, 0.3331, 0.545], ["C", 0.1667, 0.5, 0.5313], ["C", 0.3333, 0.8333, 0.5313], ["C", 0.1667, 1.0, 0.5313], ["C", 0.3333, 0.3333, 0.5313], ["C", 0.5, 0.6667, 0.5313], ["C", 0.5, 0.1667, 0.5313], ["C", 0.6667, 0.5, 0.5313], ["C", 0.8333, 0.8333, 0.5313], ["C", 0.6667, 1.0, 0.5313], ["C", 0.8333, 0.3333, 0.5313], ["C", 0.0, 0.6667, 0.5313], ["C", 0.0, 0.1667, 0.5313], ["Si", 0.1667, 0.5, 0.4899], ["Si", 0.3333, 0.8333, 0.4899], ["Si", 0.1667, 1.0, 0.4899], ["Si", 0.3333, 0.3333, 0.4899], ["Si", 0.5, 0.6667, 0.4899], ["Si", 0.5, 0.1667, 0.4899], ["Si", 0.6667, 0.5, 0.4899], ["Si", 0.8333, 0.8333, 0.4899], ["Si", 0.6667, 1.0, 0.4899], ["Si", 0.8333, 0.3333, 0.4899], ["Si", 0.0, 0.6667, 0.4899], ["Si", 0.0, 0.1667, 0.4899], ["C", 0.1667, 0.6667, 0.476], ["C", 0.3333, 0.0, 0.476], ["C", 0.1667, 0.1667, 0.476], ["C", 0.3333, 0.5, 0.476], ["C", 0.5, 0.8333, 0.476], ["C", 0.5, 0.3333, 0.476], ["C", 0.6667, 0.6667, 0.476], ["C", 0.8333, 0.0, 0.476], ["C", 0.6667, 0.1667, 0.476], ["C", 0.8333, 0.5, 0.476], ["C", 0.0, 0.8333, 0.476], ["C", 0.0, 0.3333, 0.476], ["Si", 0.1667, 0.6667, 0.4347], ["Si", 0.3333, 0.0, 0.4347], ["Si", 0.1667, 0.1667, 0.4347], ["Si", 0.3333, 0.5, 0.4347], ["Si", 0.5, 0.8333, 0.4347], ["Si", 0.5, 0.3333, 0.4347], ["Si", 0.6667, 0.6667, 0.4347], ["Si", 0.8333, 0.0, 0.4347], ["Si", 0.6667, 0.1667, 0.4347], ["Si", 0.8333, 0.5, 0.4347], ["Si", 0.0, 0.8333, 0.4347], ["Si", 0.0, 0.3333, 0.4347], ["C", 1.0, 0.5, 0.4211], ["C", 0.1667, 0.8333, 0.4211], ["C", 0.0, 0.0, 0.4211], ["C", 0.1667, 0.3333, 0.4211], ["C", 0.3333, 0.6667, 0.4211], ["C", 0.3333, 0.1667, 0.4211], ["C", 0.5, 0.5, 0.4211], ["C", 0.6667, 0.8333, 0.4211], ["C", 0.5, 1.0, 0.4211], ["C", 0.6667, 0.3333, 0.4211], ["C", 0.8333, 0.6667, 0.4211], ["C", 0.8333, 0.1667, 0.4211], ["Si", 1.0, 0.5, 0.3796], ["Si", 0.1667, 0.8333, 0.3796], ["Si", 0.0, 0.0, 0.3796], ["Si", 0.1667, 0.3333, 0.3796], ["Si", 0.3333, 0.6667, 0.3796], ["Si", 0.3333, 0.1667, 0.3796], ["Si", 0.5, 0.5, 0.3796], ["Si", 0.6667, 0.8333, 0.3796], ["Si", 0.5, 1.0, 0.3796], ["Si", 0.6667, 0.3333, 0.3796], ["Si", 0.8333, 0.6667, 0.3796], ["Si", 0.8333, 0.1667, 0.3796], ["C", 0.1667, 0.6667, 0.3658], ["C", 0.3333, 0.0, 0.3658], ["C", 0.1667, 0.1667, 0.3658], ["C", 0.3333, 0.5, 0.3658], ["C", 0.5, 0.8333, 0.3658], ["C", 0.5, 0.3333, 0.3658], ["C", 0.6667, 0.6667, 0.3658], ["C", 0.8333, 0.0, 0.3658], ["C", 0.6667, 0.1667, 0.3658], ["C", 0.8333, 0.5, 0.3658], ["C", 0.0, 0.8333, 0.3658], ["C", 0.0, 0.3333, 0.3658], ["H", 0.1667, 0.6667, 0.3423], ["H", 0.3333, 0.0, 0.3423], ["H", 0.1667, 0.1667, 0.3423], ["H", 0.3333, 0.5, 0.3423], ["H", 0.5, 0.8333, 0.3423], ["H", 0.5, 0.3333, 0.3423], ["H", 0.6667, 0.6667, 0.3423], ["H", 0.8333, 0.0, 0.3423], ["H", 0.6667, 0.1667, 0.3423], ["H", 0.8333, 0.5, 0.3423], ["H", 0.0, 0.8333, 0.3423], ["H", 0.0, 0.3333, 0.3423], ["Si", 0.9952, 0.4961, 0.0018], ["Si", 0.1713, 0.8389, 0.0027], ["Si", 0.9994, 0.9924, 0.9975], ["Si", 0.1656, 0.3417, 0.9981], ["Si", 0.3345, 0.6705, 0.0019], ["Si", 0.3338, 0.1687, 0.9984], ["Si", 0.5008, 0.5029, 0.9996], ["Si", 0.6639, 0.8347, 0.0002], ["Si", 0.496, 0.0014, 0.9988], ["Si", 0.6691, 0.3327, 0.9988], ["Si", 0.8377, 0.6661, 0.0009], ["Si", 0.8348, 0.168, 0.0005], ["C", 0.1653, 0.6661, 0.0138], ["C", 0.3353, 0.005, 0.0151], ["C", 0.1646, 0.1691, 0.0105], ["C", 0.3351, 0.5023, 0.0137], ["C", 0.4999, 0.8369, 0.0141], ["C", 0.5021, 0.3362, 0.0118], ["C", 0.6689, 0.6684, 0.0127], ["C", 0.8345, 0.9991, 0.012], ["C", 0.6658, 0.1657, 0.0132], ["C", 0.8309, 0.4981, 0.0145], ["C", 0.0014, 0.8328, 0.015], ["C", 0.9999, 0.3331, 0.0148], ["Si", 0.1662, 0.6663, 0.0554], ["Si", 0.3341, 0.0014, 0.0555], ["Si", 0.1657, 0.1669, 0.0536], ["Si", 0.3335, 0.4998, 0.0551], ["Si", 0.5001, 0.8345, 0.0552], ["Si", 0.5005, 0.3338, 0.0543], ["Si", 0.667, 0.6668, 0.0548], ["Si", 0.8339, 0.9998, 0.0544], ["Si", 0.666, 0.1663, 0.0547], ["Si", 0.8324, 0.4991, 0.0554], ["Si", 0.0003, 0.8337, 0.0555], ["Si", 0.0001, 0.3329, 0.0554], ["C", 0.1667, 0.5, 0.0688], ["C", 0.3333, 0.8333, 0.0688], ["C", 0.1667, 1.0, 0.0688], ["C", 0.3333, 0.3333, 0.0688], ["C", 0.5, 0.6667, 0.0688], ["C", 0.5, 0.1667, 0.0688], ["C", 0.6667, 0.5, 0.0688], ["C", 0.8333, 0.8333, 0.0688], ["C", 0.6667, 1.0, 0.0688], ["C", 0.8333, 0.3333, 0.0688], ["C", 0.0, 0.6667, 0.0688], ["C", 0.0, 0.1667, 0.0688], ["Si", 0.1667, 0.5, 0.1103], ["Si", 0.3333, 0.8333, 0.1103], ["Si", 0.1667, 1.0, 0.1103], ["Si", 0.3333, 0.3333, 0.1103], ["Si", 0.5, 0.6667, 0.1103], ["Si", 0.5, 0.1667, 0.1103], ["Si", 0.6667, 0.5, 0.1103], ["Si", 0.8333, 0.8333, 0.1103], ["Si", 0.6667, 1.0, 0.1103], ["Si", 0.8333, 0.3333, 0.1103], ["Si", 0.0, 0.6667, 0.1103], ["Si", 0.0, 0.1667, 0.1103], ["C", 0.1667, 0.6667, 0.1241], ["C", 0.3333, 0.0, 0.1241], ["C", 0.1667, 0.1667, 0.1241], ["C", 0.3333, 0.5, 0.1241], ["C", 0.5, 0.8333, 0.1241], ["C", 0.5, 0.3333, 0.1241], ["C", 0.6667, 0.6667, 0.1241], ["C", 0.8333, 0.0, 0.1241], ["C", 0.6667, 0.1667, 0.1241], ["C", 0.8333, 0.5, 0.1241], ["C", 0.0, 0.8333, 0.1241], ["C", 0.0, 0.3333, 0.1241], ["Si", 0.1667, 0.6667, 0.1654], ["Si", 0.3333, 0.0, 0.1654], ["Si", 0.1667, 0.1667, 0.1654], ["Si", 0.3333, 0.5, 0.1654], ["Si", 0.5, 0.8333, 0.1654], ["Si", 0.5, 0.3333, 0.1654], ["Si", 0.6667, 0.6667, 0.1654], ["Si", 0.8333, 0.0, 0.1654], ["Si", 0.6667, 0.1667, 0.1654], ["Si", 0.8333, 0.5, 0.1654], ["Si", 0.0, 0.8333, 0.1654], ["Si", 0.0, 0.3333, 0.1654], ["C", 1.0, 0.5, 0.1791], ["C", 0.1667, 0.8333, 0.1791], ["C", 0.0, 0.0, 0.1791], ["C", 0.1667, 0.3333, 0.1791], ["C", 0.3333, 0.6667, 0.1791], ["C", 0.3333, 0.1667, 0.1791], ["C", 0.5, 0.5, 0.1791], ["C", 0.6667, 0.8333, 0.1791], ["C", 0.5, 1.0, 0.1791], ["C", 0.6667, 0.3333, 0.1791], ["C", 0.8333, 0.6667, 0.1791], ["C", 0.8333, 0.1667, 0.1791], ["Si", 1.0, 0.5, 0.2206], ["Si", 0.1667, 0.8333, 0.2206], ["Si", 0.0, 0.0, 0.2206], ["Si", 0.1667, 0.3333, 0.2206], ["Si", 0.3333, 0.6667, 0.2206], ["Si", 0.3333, 0.1667, 0.2206], ["Si", 0.5, 0.5, 0.2206], ["Si", 0.6667, 0.8333, 0.2206], ["Si", 0.5, 1.0, 0.2206], ["Si", 0.6667, 0.3333, 0.2206], ["Si", 0.8333, 0.6667, 0.2206], ["Si", 0.8333, 0.1667, 0.2206], ["C", 0.1667, 0.6667, 0.2344], ["C", 0.3333, 0.0, 0.2344], ["C", 0.1667, 0.1667, 0.2344], ["C", 0.3333, 0.5, 0.2344], ["C", 0.5, 0.8333, 0.2344], ["C", 0.5, 0.3333, 0.2344], ["C", 0.6667, 0.6667, 0.2344], ["C", 0.8333, 0.0, 0.2344], ["C", 0.6667, 0.1667, 0.2344], ["C", 0.8333, 0.5, 0.2344], ["C", 0.0, 0.8333, 0.2344], ["C", 0.0, 0.3333, 0.2344], ["H", 0.1667, 0.6667, 0.2578], ["H", 0.3333, 0.0, 0.2578], ["H", 0.1667, 0.1667, 0.2578], ["H", 0.3333, 0.5, 0.2578], ["H", 0.5, 0.8333, 0.2578], ["H", 0.5, 0.3333, 0.2578], ["H", 0.6667, 0.6667, 0.2578], ["H", 0.8333, 0.0, 0.2578], ["H", 0.6667, 0.1667, 0.2578], ["H", 0.8333, 0.5, 0.2578], ["H", 0.0, 0.8333, 0.2578], ["H", 0.0, 0.3333, 0.2578], ["O", 0.8902, 0.7625, 0.9063], ["Ta", 0.4911, 0.6674, 0.941], ["O", 0.6133, 0.7467, 0.9064], ["Al", 0.2558, 0.0325, 0.8868], ["O", 0.3967, 0.5597, 0.7385], ["O", 0.498, 0.5224, 0.9624], ["O", 0.5032, 0.3102, 0.6891], ["Ta", 0.0272, 0.2108, 0.7864], ["O", 0.5926, 0.9895, 0.8632], ["O", 0.0647, 0.1539, 0.8271], ["Ta", 0.7797, 0.9938, 0.7489], ["O", 0.271, 0.1946, 0.8737], ["O", 0.9756, 0.2583, 0.6818], ["O", 0.6345, 0.8187, 0.9643], ["O", 0.1862, 0.858, 0.9669], ["O", 0.4493, 0.8286, 0.6937], ["O", 0.1682, 0.418, 0.8506], ["Ta", 0.1443, 0.5234, 0.9367], ["O", 0.3322, 0.6794, 0.6366], ["Ta", 0.1405, 0.842, 0.821], ["Ta", 0.843, 0.3061, 0.663], ["Ta", 0.0067, 0.5827, 0.7201], ["O", 0.6647, 0.8221, 0.6358], ["O", 0.9721, 0.849, 0.8197], ["O", 0.663, 0.3102, 0.6366], ["O", 0.7436, 0.3526, 0.8974], ["O", 0.4337, 0.4947, 0.8418], ["O", 0.8424, 0.1829, 0.9649], ["Ta", 0.3406, 0.1665, 0.7719], ["O", 0.4173, 0.0624, 0.9055], ["Ta", 0.4926, 0.1659, 0.664], ["Ta", 0.7447, 0.4371, 0.8564], ["O", 0.1106, 0.5048, 0.739], ["O", 0.8448, 0.0196, 0.7948], ["O", 0.2124, 0.91, 0.8578], ["Ta", 0.0551, 0.4684, 0.8287], ["Al", 0.8956, 0.9631, 0.8285], ["O", 0.9683, 0.4637, 0.6363], ["O", 0.6625, 0.1753, 0.6821], ["O", 0.0768, 0.0427, 0.6958], ["O", 0.9908, 0.9478, 0.9628], ["O", 0.8232, 0.1666, 0.6343], ["O", 0.6303, 0.5905, 0.7894], ["O", 0.6255, 0.4915, 0.7367], ["O", 0.0245, 0.7694, 0.7256], ["O", 0.1699, 0.3288, 0.6352], ["Ta", 0.3051, 0.8008, 0.6632], ["O", 0.8079, 0.6496, 0.635], ["O", 0.6893, 0.3308, 0.9626], ["O", 0.355, 0.3042, 0.7455], ["O", 0.3639, 0.0541, 0.7419], ["O", 0.3589, 0.9954, 0.6864], ["Ta", 0.4529, 0.4292, 0.7123], ["O", 0.475, 0.9975, 0.9635], ["O", 0.2633, 0.9771, 0.7956], ["O", 0.1818, 0.4214, 0.7899], ["O", 0.9825, 0.4799, 0.966], ["O", 0.8075, 0.9774, 0.7101], ["O", 0.4248, 0.6914, 0.7954], ["O", 0.1588, 0.6794, 0.6891], ["Ta", 0.8108, 0.2949, 0.9366], ["O", 0.3547, 0.1708, 0.6362], ["Ta", 0.6631, 0.67, 0.6563], ["O", 0.6993, 0.7999, 0.8366], ["O", 0.7028, 0.1151, 0.9175], ["O", 0.8184, 0.7441, 0.6857], ["O", 0.1681, 0.3857, 0.9634], ["Ta", 0.5448, 0.6461, 0.8169], ["O", 0.019, 0.04, 0.638], ["O", 0.1326, 0.6603, 0.8111], ["O", 0.8609, 0.6639, 0.9653], ["O", 0.8761, 0.5129, 0.7553], ["O", 0.1805, 0.8308, 0.6368], ["Ta", 0.2835, 0.5896, 0.7623], ["O", 0.5937, 0.9787, 0.7474], ["O", 0.1337, 0.1292, 0.7721], ["O", 0.3376, 0.6755, 0.9652], ["O", 0.7649, 0.4704, 0.8152], ["O", 0.9223, 0.1915, 0.7513], ["O", 0.9247, 0.3046, 0.8098], ["O", 0.5152, 0.5105, 0.6347], ["Ta", 0.7629, 0.7786, 0.8809], ["O", 0.8964, 0.9625, 0.868], ["O", 0.4791, 0.9925, 0.6368], ["O", 0.3021, 0.7729, 0.7493], ["Ta", 0.259, 0.2953, 0.8425], ["O", 0.8759, 0.4555, 0.6936], ["O", 0.5379, 0.6015, 0.6891], ["Ta", 0.1058, 0.2012, 0.6684], ["Ta", 0.9312, 0.8746, 0.7132], ["O", 0.1716, 0.9664, 0.92], ["O", 0.7079, 0.5874, 0.8654], ["Ta", 0.4249, 0.9286, 0.7257], ["O", 0.8443, 0.8548, 0.7519], ["O", 0.3425, 0.1635, 0.9633], ["O", 0.5549, 0.2719, 0.7764], ["O", 0.9488, 0.4947, 0.858], ["O", 0.2681, 0.3302, 0.6902], ["O", 0.996, 0.3729, 0.9159], ["O", 0.0921, 0.6701, 0.9267], ["Al", 0.337, 0.0169, 0.9453], ["Ta", 0.6991, 0.4644, 0.773], ["O", 0.5859, 0.2496, 0.8529], ["Ta", 0.0125, 0.7968, 0.9397], ["Ta", 0.5966, 0.1263, 0.8849], ["O", 0.3428, 0.2556, 0.8112], ["O", 0.3214, 0.5797, 0.9156]]}, "definitions": "The barrier for holes is the channel's valence edge less the insulator's, and that for electrons is the insulator's conduction edge less the channel's. By our own rule, the glass's valence edge passes over one filled level for every 20 anions, which in oxides usually puts it 0.2 to 0.7 eV under the highest, and with nitrogen can put it further. Its conduction edge passes over up to as many empty levels that are spread over fewer than ten atoms.", "notes_on_the_results": {"known_limit": "Against 12 measured cases on GaN and SiC, ten of this method's conduction edges were within about 0.8 eV, as often high as low. MgO's was about 3 eV too low, and that of an oxide of Al and Ti 1.5 eV too high. So a change in the barrier for electrons between insulators was no better than predicting none. "}, "run_times": ["r²SCAN and HSE06 on the channel's crystal (8 atoms): 8 s on 16 vCPUs (Intel Xeon).", "melt, quench and vibrations of the glass with PET-MAD, 6 runs (102 atoms): 797 to 1,451 s each on 4 vCPUs (AMD EPYC, Intel Xeon).", "r²SCAN relaxation of the glass in the DFT code, 6 runs (102 atoms): 92 to 294 s each on 16 vCPUs (AMD EPYC).", "levels of the glass in the DFT code, once with HSE06 and twice with dielectric-dependent PBE0, 6 runs (102 atoms): 207 to 438 s each on 16 vCPUs (AMD EPYC, Intel Xeon).", "melt and quench of the insulator on the channel with PET-MAD, 10 runs (275 atoms): 552 to 1,570 s each on 16 vCPUs (AMD EPYC, Intel Xeon).", "r²SCAN relaxation of the stack in the DFT code, 10 runs (371 atoms): 209 to 370 s each on 16 vCPUs (AMD EPYC, Intel Xeon)."]}